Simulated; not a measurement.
{"formula": "K3CaMg2F9", "space_group": "P-3m1", "property": "effective masses", "method": {"name": "r²SCAN without spin–orbit coupling or phonons, as the bare bands' conductivity masses, averaged over each edge's carriers at 300 K", "program": "The DFT code and BoltzTraP2 26.3.1", "known_error": "We have no test on bands as narrow as its holes', whose masses depend strongly on the functional, and whose real carriers often hop as small polarons, while in our tests the electrons' masses of 12 semiconductors were 8% off HSE06's."}, "notes": ["A carrier's mass is the harmonic mean over directions.", "The distance to the next band is the least at one k-point, among the states within 0.1 eV of the edge.", "The remaining notes are on the crystal's structure and ground state.", "The gap of a halide in r²SCAN is typically 25 to 35% too narrow, by our tests."], "structure": {"cell": {"a": 5.808, "c": 7.172}, "sites": [["K", "1a", 0, 0, 0], ["K", "2d", "1/3", "2/3", 0.326], ["Ca", "1b", 0, 0, 0.5], ["Mg", "2d", "1/3", "2/3", 0.8453], ["F", "3e", 0.5, 0, 0], ["F", "6i", 0.1753, 0.8247, 0.6832]], "relaxed_in": "r²SCAN", "starting_structure": "a calculated one from the Alexandria database"}, "values": {"electron_mass_mₑ": 0.54, "electron_density_of_states_mass_mₑ": 0.54, "effective_density_of_conduction_states_at_300_K_per_cm3": 9.9e+18, "conduction_bottom_at": "Γ", "distance_to_the_next_conduction_band_eV": 2.07, "hole_mass_mₑ": 4.6, "hole_masses_by_direction_mₑ": {"in the ab plane": 4.4, "along c": 5.0}, "hole_density_of_states_mass_mₑ": 15, "effective_density_of_valence_states_at_300_K_per_cm3": 1.5e+21, "valence_top_at": "A", "distance_to_the_next_valence_band_eV": 0.0}, "ground_state": {"method": "r²SCAN", "program": "dft", "energy_above_hull_meV_per_atom": 14, "magnetic_order": "none"}, "notes_on_the_results": {"notes": ["Three bands meet at the valence top, to within 5 meV."]}, "run_times": {"this_property": ["r²SCAN single point with band energies (15 atoms, 4×4×4 k-mesh, bands at 38 k-points): 39 s on 4 vCPUs (Intel Xeon).", "r²SCAN single point with band energies, 4 runs (15 atoms, 4×4×4 k-mesh): from 9 s (bands at 233 k-points) to 18 s (bands at 320 k-points) on 16 vCPUs (Intel Xeon), summing to 50 s.", "BoltzTraP2, band interpolation and Boltzmann transport (15 atoms, 10 bands, 493 irreducible k-points): 4 s on 4 vCPUs (AMD EPYC).", "Together these used 16 vCPU-minutes."]}}